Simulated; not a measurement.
{"formula": "C14H17NO3", "space_group": "Cc", "property": "relaxed structure and formation energy", "method": {"name": "r²SCAN+rVV10", "program": "dft", "known_error": "On molecular and organic crystals with hydrogen in our tests, none with a Hubbard U, it put 14 formation energies 0.1 eV per atom below their measured enthalpies, and made volumes 5% too small, on average. Its competing phases and elements may have used any of our builds. Put on one zero, their energies agreed within 0.13 meV per atom in nine of ten, but about one magnetic run in fifty ended in another state."}, "notes": ["The hull is built from a list of measured and predicted phases of these elements, in the same method. Most of those were relaxed by a learned potential and then loosely by DFT, which in a few left the potential's cell as it was.", "The formation energy leaves out zero-point energy, which matters with so much hydrogen, and in our tests those of compounds rich in N–H bonds lay 0.06 to 0.19 eV per atom below their measured enthalpies.", "The cohesive energy is relative to free atoms, and not to free molecules.", "An organic compound can lie far above the hull and still keep, since its bonds change only over high barriers.", "The groups are judged by their atoms' distances, and leave out bonds to metals.", "A label such as C1 counts that element's sites, in the structure's order.", "The formation energy is relative to graphite, H₂ molecules, O₂ molecules and N₂ molecules.", "Our list of phases has no other structure of this formula, so none was compared.", "In a crystal of molecules, the gap in r²SCAN+rVV10 was typically 35 to 45% narrower than by G₀W₀ in our tests."], "values": {"formation_energy_eV_per_atom": -0.235, "energy_above_hull_meV_per_atom": 156, "cohesive_energy_eV_per_atom": 4.83, "band_gap_eV": 3.1, "gap_is_direct": false, "least_direct_gap_eV": 3.12, "density_g_per_cm3": 1.33, "volume_Å3_per_atom": 8.8, "magnetic_order": "none", "covalent_groups_of_non_metals_per_formula_unit": {"C14H17NO3": 1}, "dimensions_of_bonding": 0, "is_polar": true, "nearest_neighbours_Å": {"H–O": 1.0, "H–N": 1.02, "C–H": 1.08, "C–O": 1.24, "C–C": 1.39}, "neighbours": {"C1": "1 H at 1.09 Å, 1 N at 1.31 Å and 1 C at 1.40 Å (N–C–C 126°)", "C2 and C11": "3 C at 1.40 to 1.50 Å", "C3, C4, C9 and C13": "1 H at 1.08 to 1.09 Å and 2 C at 1.39 to 1.40 Å (C–C–C 120 to 122°)", "C5, C7 and C14": "1 O at 1.24 to 1.35 Å and 2 C at 1.40 to 1.51 Å", "C6 and C10": "3 H at 1.09 Å and 1 C at 1.50 to 1.51 Å", "C8": "2 H at 1.09 Å (109° apart), 1 N at 1.45 Å and 1 C at 1.53 Å (N–C–C 112°)", "C12": "2 H at 1.09 Å (108° apart) and 2 C at 1.50 and 1.53 Å (C–C–C 110°)", "H1, H2, H4, H5, H6, H7, H8, H9, H10, H11, H12, H14, H15, H16 and H17": "1 C at 1.08 to 1.09 Å", "H3": "1 N at 1.02 Å, facing 1 O at 1.84 Å (N–H···O 130°)", "H13": "1 O at 1.00 Å, facing 1 O at 1.62 Å (O–H···O 178°)", "O1 and O2": "1 C at 1.24 to 1.25 Å", "O3": "1 H at 1.00 Å and 1 C at 1.35 Å", "N": "1 H at 1.02 Å and 2 C at 1.31 and 1.45 Å (C–N–C 123°)"}, "lowest_mixture_of_other_formulas": [{"formula": "C", "share_of_atoms": 0.343}, {"formula": "CH4", "space_group": "I-43m", "share_of_atoms": 0.286, "formation_energy_eV_per_atom": -0.258, "structure_is_from": "the Materials Project"}, {"formula": "NH3·H2O", "space_group": "Pbca", "share_of_atoms": 0.2, "formation_energy_eV_per_atom": -0.675}, {"formula": "H2O", "space_group": "R-3", "share_of_atoms": 0.171, "formation_energy_eV_per_atom": -1.067, "structure_is_from": "the Materials Project"}], "energy_above_that_mixture_meV_per_atom": 156}, "structure": {"cell": {"a": 7.314, "b": 16.406, "c": 10.324, "beta": 96.04}, "sites": [["C", "4a", 0, 0.0167, 0], ["C", "4a", 0.0135, 0.3331, 0.4335], ["C", "4a", 0.0288, 0.207, 0.3127], ["C", "4a", 0.1791, 0.3118, 0.505], ["C", "4a", 0.1946, 0.1864, 0.3852], ["C", "4a", 0.2018, 0.4719, 0.8109], ["C", "4a", 0.2324, 0.4309, 0.9427], ["C", "4a", 0.2438, 0.117, 0.0379], ["C", "4a", 0.2702, 0.2397, 0.4822], ["C", "4a", 0.3676, 0.3182, 0.1634], ["C", "4a", 0.397, 0.4481, 0.0281], ["C", "4a", 0.4084, 0.0924, 0.9662], ["C", "4a", 0.44, 0.2207, 0.8365], ["C", "4a", 0.4568, 0.3984, 0.1415], ["H", "4a", 0.0814, 0.4448, 0.7563], ["H", "4a", 0.1523, 0.1564, 0.9751], ["H", "4a", 0.1769, 0.0163, 0.1595], ["H", "4a", 0.1772, 0.4627, 0.3202], ["H", "4a", 0.2373, 0.3526, 0.5815], ["H", "4a", 0.2367, 0.3277, 0.2034], ["H", "4a", 0.29, 0.1502, 0.1268], ["H", "4a", 0.3212, 0.4649, 0.7569], ["H", "4a", 0.3119, 0.205, 0.7789], ["H", "4a", 0.3361, 0.2851, 0.0724], ["H", "4a", 0.3557, 0.059, 0.8785], ["H", "4a", 0.3989, 0.2241, 0.5387], ["H", "4a", 0.4041, 0.1145, 0.4036], ["H", "4a", 0.4588, 0.2831, 0.2326], ["H", "4a", 0.4644, 0.4498, 0.4103], ["H", "4a", 0.4729, 0.3344, 0.7366], ["H", "4a", 0.4969, 0.051, 0.0278], ["O", "4a", 0.0873, 0.0793, 0.7208], ["O", "4a", 0.1123, 0.3837, 0.9752], ["O", "4a", 0.2768, 0.1157, 0.3578], ["N", "4a", 0.1395, 0.0472, 0.0748]], "relaxed_in": "r²SCAN+rVV10", "before_relaxation": {"source": "a measured one from the Crystallography Open Database", "space_group": "Cc", "cell": {"a": 7.4, "b": 16.462, "c": 10.999, "beta": 98.56}, "sites": [["C", "4a", 0, 0.0173, 0], ["C", "4a", 0.0069, 0.3321, 0.4375], ["C", "4a", 0.0301, 0.2157, 0.3095], ["C", "4a", 0.1704, 0.3091, 0.5069], ["C", "4a", 0.1926, 0.1927, 0.3801], ["C", "4a", 0.2027, 0.4674, 0.8158], ["C", "4a", 0.2344, 0.4303, 0.9429], ["C", "4a", 0.2396, 0.1198, 0.0328], ["C", "4a", 0.263, 0.24, 0.4791], ["C", "4a", 0.3655, 0.3281, 0.1673], ["C", "4a", 0.3971, 0.4512, 0.0277], ["C", "4a", 0.4023, 0.0944, 0.972], ["C", "4a", 0.4396, 0.2158, 0.839], ["C", "4a", 0.4542, 0.4065, 0.1406], ["H", "4a", 0.0973, 0.443, 0.7684], ["H", "4a", 0.1589, 0.1533, 0.9761], ["H", "4a", 0.17, 0.0311, 0.1416], ["H", "4a", 0.1831, 0.4752, 0.3223], ["H", "4a", 0.2194, 0.3407, 0.5737], ["H", "4a", 0.2518, 0.3391, 0.1962], ["H", "4a", 0.2826, 0.1523, 0.1048], ["H", "4a", 0.3078, 0.4581, 0.7759], ["H", "4a", 0.3299, 0.2016, 0.791], ["H", "4a", 0.3431, 0.2961, 0.0936], ["H", "4a", 0.3599, 0.0629, 0.8988], ["H", "4a", 0.3724, 0.2256, 0.5272], ["H", "4a", 0.3817, 0.1236, 0.3836], ["H", "4a", 0.4448, 0.2987, 0.2292], ["H", "4a", 0.4666, 0.4597, 0.4227], ["H", "4a", 0.4818, 0.3153, 0.7418], ["H", "4a", 0.483, 0.0603, 0.028], ["O", "4a", 0.0817, 0.0691, 0.717], ["O", "4a", 0.1187, 0.384, 0.9705], ["O", "4a", 0.2775, 0.1256, 0.3459], ["N", "4a", 0.1375, 0.051, 0.0693]]}}, "measured": ["Measured at 298 K: a = 7.400 Å, b = 16.462 Å, c = 10.999 Å and β = 98.56° (Zhang et al., Acta Crystallographica E, 2005; COD 2205753). The relaxed volume is 7.0% smaller. In the measured cell, the relaxed fractional coordinates put every atom but H within 0.21 Å of its measured place, and every H within 0.33 Å. A measured place of H is often rough, above all where it was found with X-rays, which hardly see H and put it too near the atom that it is bonded to. One C atom's nearest O in the measured crystal lies at 1.22 Å, and in the relaxed one those two lie 1.24 Å apart. Either the calculation or the measurement may be at fault, since published coordinates are often much less sure than the cell."], "notes_on_the_results": {"notes": ["DFT reaches this structure both by itself and after a learned potential has taken the relaxation's first steps. No distortion of lower symmetry was looked for, except any that an order of spins or orbitals brings, so the crystal may be unstable against one.", "Its volume ends 7% smaller and its cell's c ends 6% shorter than in the measured structure from which it began. The calculation leaves out thermal and zero-point expansion.", "The strongest bonds, judged by their lengths, form separate C₁₄H₁₇O₃N groups, and the shortest contact between those is H–O at 1.62 Å. Between atoms other than H it is O–O at 2.62 Å.", "No moments survive from a start with parallel spins.", "The band gap is indirect, from the zone-boundary point k = (0.5, 0.5, 0) to the zone-boundary point k = (0, 1, 0). The least direct gap lies at the zone-boundary point k = (0.5, 0.5, 0). Here k is in the reciprocal axes of the conventional cell."]}, "run_times": {"relaxation_and_ground_state": ["The learned potential PET-MAD, first guess at the structure, which DFT may not use (70 atoms): 33 s on 4 vCPUs (Intel Xeon).", "r²SCAN+rVV10 single point, 2 runs (70 atoms, 18 k-points, spin-polarised): 18 to 26 s each on 16 vCPUs (AMD EPYC).", "r²SCAN+rVV10 relaxation, 5 runs (70 atoms): from 18 s (24 k-points, 2 steps) to 61 s (12 k-points, 11 steps) on 16 vCPUs, summing to 2.8 min.", "r²SCAN+rVV10 single point with band energies, 2 runs (70 atoms, 24 k-points): 29 s (bands at 46 k-points) and 34 s (bands at 47 k-points) on 16 vCPUs (AMD EPYC).", "Together these used 76 vCPU-minutes."]}}